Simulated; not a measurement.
{"film": "amorphous InGaZnO₄ (cooled at 270 K/ps)", "defect": "one N in place of an O", "series": "N atoms in place of O in amorphous InGaZnO₄ (cooled at 270 K/ps), from site to site", "method": "Plane-wave PAW DFT in our DFT code, at the one k-point (¼, ¼, ¼) and at the film's own fixed lattice. r²SCAN found the structures, with the middle of a smooth cutoff at 330 eV in the searches and then at 540 eV. HSE06, DD-PBE0 and HISS are single points at those structures, at 510 eV. DD-PBE0 has 1/ε∞ = 0.279 of exact exchange, by the film's calculated ε∞, and HISS is a double range-separated hybrid. An even number of electrons was relaxed without spin, and then tested for a lower magnetic state in r²SCAN, but not in the hybrids. \"HSE06, relaxed\" is no single point, but has each structure converged again in HSE06. At each charge DFT relaxed starting structures about the site. Where a first round of those gave a form of the wanted sort, with an even number of electrons, a learned potential proposed more. The lowest form of that sort was taken, which needn't be the lowest in the cell. Where hops were searched, it then settled, step by step, into any lower minimum that it reaches with its charge kept, either over less than 0.2 eV or, if that minimum is no hop away, by a way no higher than its lowest hop. The film wasn't annealed about it. At −1 it's the ion N³⁻ at the chosen O's site, or within 2.5 Å of it. At 0 that N has one hole, and at +1 it's bonded to a neighbouring O, wherever the two then lie. A lone N with two holes, or one that is bonded to several O, wasn't searched. A single hole counts as trapped if two atoms have at least 0.45 of its spin in r²SCAN, by Hirshfeld's moments. r²SCAN tends to spread a hole, and to distort the film too little about it. It may find none where a hybrid would, and the hybrids' single points may bind one too weakly. That, or a missed form, would make the correlation energy U too low. A formation energy has the Fermi level at the same method's conduction edge, counts N from ½N₂ and O from ½O₂ at rest, and has Kumagai and Oba's correction for a charge's images. A level (q/q′) is the Fermi level at which those charges' lowest forms tie. Unless they say otherwise, levels are counted from the same method's conduction edge in the perfect cell, with its atoms at rest, so a positive one is in the band. The valence edge is that cell's highest filled level, and a level under it means that the holes would rather be in the band. Two charges' forms may lie at different places, and what is calculated from both then includes the energy of that move. The edges are from a 2×2×2 mesh through Γ. Electrons that spread over more than a quarter of the atoms are the band's, and give no value. Atoms' charges and spins, lengths and harmonic wavenumbers are r²SCAN's, the last with all but the defect's own atoms held. A free energy adds the ideal gases, those atoms' modes and an O₂'s spin states, less the chosen O's three modes for each O of the film that those atoms include or replace, and no other change in the film's vibrations or edges. To see whether the glass itself had relaxed, each of r²SCAN's forms was undone and relaxed, which can miss a gain. A form one hop away wasn't, and may include one. It's the end of a hop that was recorded, and others may end lower. In, Ga and Zn count as bonded to O, F or N within 2.65, 2.35 and 2.5 Å, and to Cl within 0.35 more. Two anions are bonded within 2.1 Å, or 2.3 with Cl. A metal's count of O leaves out an added O₂. Its bond to O is broken or made if it passes that length by 0.15 Å on both sides. Coordinates are in Å from the middle of the defect's anions, or from the O that has most of a lone hole, as are a form's distances to the chosen site and to other forms. The film's change leaves out any atom that is added or taken out, with its bonds.", "film's_making": "The film is modelled by 8 cubic, periodic and stoichiometric cells of 168 atoms, with no surface and no hydrogen of their own. A learned potential cooled each from a melt, at 270 K/ps from 1,900 to 700 K, at no pressure. r²SCAN relaxed the cells to zero pressure, though a cube keeps a shear stress of about 1 GPa, and aged them: it put a vacancy (neutral, and +2) or a proton at each O, or a hydride beside each metal atom, relaxed, undid that and relaxed again, and kept any form that was over 0.04 eV lower with no O–O or metal–metal bond. A wider search can still find lower ones. A sputtered or ALD film isn't made so, and its structure may differ.", "known_errors": "At 30 sites of ten such defects in three compositions, r²SCAN's search was repeated with up to twice the starts and other random shakes. Of their 55 forms, 51 kept their energy within 0.05 eV. The other four differed by 0.3 to 0.5 eV (20 to 35% of r²SCAN's mean gap), two each way, so a search can miss a lower form. In cells four times as large, relaxed again in r²SCAN at the lower cutoff and with no new search, 55 formation energies moved by 0.13 eV, and 39 levels by 0.12 (root mean squares; both about 9% of that gap). Those of charged added O, of two holes and of two trapped electrons moved by up to 0.5. At the same structures, 16 r²SCAN levels differed in VASP by 0.04 eV, and 47 formation energies by 0.08 (root mean squares; 3 and 6% of that gap). From each method's conduction edge, 27 two-electron levels of added O, and of N, F or Cl in an O's place, lay on average 0.60 eV higher in r²SCAN than in the RPA with G₀W₀'s edge, and 0.42 higher in HSE06 (20 and 14% of G₀W₀'s gap). DD-PBE0's and HISS's differed from the RPA's by 2 and 4% of it (root mean squares).", "lab_check": "No energy or level of this defect in an amorphous film was compared with a measurement, so those and their trends with composition are unchecked. In crystals, the enthalpies of making Zn₃N₂, GaN and InN from their metals' oxides and N₂, with O₂ given off, were compared with measured ones, at 298 K and with r²SCAN's harmonic modes. HSE06's were 8% too low (0.39 eV for each N; a root mean square), which misses our bar of 0.2 eV, DD-PBE0's 8%, r²SCAN's 6% and HISS's 3%. HSE06's changes between metals were off by 22% of the measured changes, within our bar of 50%. In crystalline ZnO, the (0/−1) level's depth under the conduction edge was compared with a measured optical threshold. HSE06's was 45% too shallow (0.95 eV), which misses our bar of 0.3 eV, r²SCAN's 72%, DD-PBE0's 30% and HISS's 27%, though a threshold can overstate a level's depth. There HSE06 puts most of the neutral form's hole on N, as is observed. The level's change between oxides is unchecked. HSE06's gap of amorphous InGaZnO₄ is 21% under measured ones, and DD-PBE0's and HISS's are 8 to 9% over.", "cell": {"atoms": "In24 Ga24 Zn24 O96", "side_Å": 12.91, "film's_density_g/cm³": 5.75}, "site": "cell 6, site 80 (In2Zn), an O that was chosen at random, apart from its cell's others", "that_O_in_the_perfect_film": {"its_metals_(and_how_many_O_each_has)": "Zn at 1.93 Å (4 O), In at 2.06 Å (5 O), In at 2.13 Å (6 O)", "Bader_charge_e": -1.26, "electron's_potential_energy_over_the_mean_at_O_eV": 0.93, "atoms_within_3.5_Å_of_it_xyz": "O 0.00 0.00 0.00; Zn -1.18 -1.28 0.82; In -0.21 2.04 0.23; In -0.73 -0.29 -1.98; O -1.58 1.69 -1.50; O 1.31 1.81 1.76; O -2.46 -1.11 -0.90; O 0.62 -1.17 2.76; O 0.83 0.89 -2.84; Ga 0.65 0.64 2.99; O -0.66 -3.12 0.40; Ga 2.03 1.81 -1.84; O 3.14 0.97 -0.57; O -0.01 -2.20 -2.56; O 1.26 3.13 -0.87"}, "cell's_gap_eV": {"r²SCAN": 1.33, "HSE06": 2.44, "DD-PBE0": 3.42, "HISS": 3.37, "HSE06, relaxed": 2.51}, "calculated_static_permittivity_in_the_correction": 12.3, "charges": [{"charge": "+1", "starting_structures": "51", "it_is": "N bonded to an O", "bonds": ["O–N at 1.491 Å"], "its_anions": [{"atom": "O", "its_metals_(and_how_many_O_each_has)": "Zn at 2.05 Å (4 O), In at 2.19 Å (5 O)", "Bader_charge_e": -0.85}, {"atom": "N", "its_metals_(and_how_many_O_each_has)": "Ga at 1.97 Å (3 O), In at 2.16 Å (3 O), In at 2.24 Å (4 O)", "Bader_charge_e": -0.89}], "from_the_chosen_site_Å": 2.7, "film's_change": {"furthest_move": "O by 1.49 Å", "move_over_0.5_Å": "9 O, 2 Zn and 2 In", "bonds_broken": "4 In–O, 2 Ga–O and 3 Zn–O", "bonds_made": "3 In–O and 3 Zn–O"}, "atoms_within_3.5_Å_xyz": "O -0.67 0.03 0.33; N 0.67 -0.03 -0.33; Ga 0.54 1.25 -1.82; Zn -1.88 -1.33 -0.62; In 1.87 0.92 1.20; In 0.89 -1.96 -1.43; In -1.28 2.02 1.01; O -0.56 2.51 -1.00; O -0.67 -2.90 -0.23; O 0.32 0.24 -3.32; O 0.98 2.28 2.39; O -3.02 -1.52 0.86", "its_own_atoms'_wavenumbers_cm⁻¹": [821, 591, 562, 439, 320, 246], "formation_energy_eV": {"r²SCAN": 5.4, "HSE06": 5.57, "DD-PBE0": 6.03, "HISS": 6.2, "HSE06, relaxed": 5.61}, "of_which_the_images'_correction_in_r²SCAN_eV": 0.12, "to_add_for_a_free_energy_eV": {"against": "1 bar of N₂ and 0.2 bar of O₂"}}, {"charge": "0", "starting_structures": "7, of which 1 shared their charge with a band, or had no bond to hold it", "its_anions": [{"atom": "N", "its_metals_(and_how_many_O_each_has)": "Zn at 1.91 Å (3 O), In at 2.10 Å (4 O), In at 2.17 Å (5 O)", "Bader_charge_e": -1.11, "spin": 0.79}], "atoms_with_at_least_0.1_of_the_hole's_spin": [{"atom": "N", "its_metals_(and_how_many_O_each_has)": "Zn at 1.91 Å (3 O), In at 2.10 Å (4 O), In at 2.17 Å (5 O)", "Bader_charge_e": -1.11, "spin": 0.79, "is_the_defect's_own_atom": true}], "from_the_chosen_site_Å": 0.15, "film's_change": {"furthest_move": "In by 0.09 Å"}, "atoms_within_3.5_Å_xyz": "N 0.00 0.00 0.00; Zn -1.09 -1.36 0.78; In -0.05 2.09 0.20; In -0.58 -0.32 -2.06; O -1.46 1.66 -1.54; O -2.33 -1.15 -0.97; O 1.49 1.78 1.72; O 0.79 -1.20 2.72; Ga 0.78 0.61 2.92; O 0.96 0.90 -2.91; O -0.56 -3.20 0.37; Ga 2.16 1.80 -1.89; O 3.25 0.93 -0.62; O 0.13 -2.25 -2.63", "formation_energy_eV": {"r²SCAN": 4.58, "HSE06": 4.64, "DD-PBE0": 4.65, "HISS": 4.72, "HSE06, relaxed": 4.64}}, {"charge": "−1", "starting_structures": "25", "it_is": "a nitride ion", "its_anions": [{"atom": "N", "its_metals_(and_how_many_O_each_has)": "Ga at 1.93 Å (3 O), Zn at 1.96 Å (3 O), In at 2.12 Å (4 O), In at 2.23 Å (5 O)", "Bader_charge_e": -1.59}], "from_the_chosen_site_Å": 0.38, "film's_change": {"furthest_move": "Ga by 0.93 Å", "move_over_0.5_Å": "1 Ga", "bonds_broken": "1 Ga–O", "bonds_made": "1 In–O"}, "atoms_within_3.5_Å_xyz": "N 0.00 0.00 0.00; Ga 0.50 0.23 1.85; Zn -1.28 -1.43 0.40; In -0.04 2.11 -0.15; In -0.51 -0.35 -2.14; O 1.48 1.78 1.48; O -1.41 1.63 -1.87; O 0.87 -1.50 2.40; O -2.37 -1.21 -1.30; O -0.87 1.20 2.88; O -0.61 -3.24 0.08; O 1.04 0.78 -3.10; O -2.49 -1.44 1.88", "its_own_atoms'_wavenumbers_cm⁻¹": [652, 601, 314], "highest_filled_Kohn–Sham_level,_where_it's_over_the_valence_edge_and_lies_at_the_defect,_from_the_conduction_edge_eV": {"r²SCAN": -0.3, "HSE06": -1.18, "DD-PBE0": -2.12, "HISS": -1.94, "HSE06, relaxed": -1.22}, "formation_energy_eV": {"r²SCAN": 4.9, "HSE06": 4.74, "DD-PBE0": 4.38, "HISS": 4.68, "HSE06, relaxed": 4.69}, "of_which_the_images'_correction_in_r²SCAN_eV": 0.11, "to_add_for_a_free_energy_eV": {"against": "1 bar of N₂ and 0.2 bar of O₂"}}], "between_the_charges'_forms_in_r²SCAN_Å": {"+1 and 0": 2.6, "+1 and −1": 2.6, "0 and −1": 0.3}, "levels_from_the_conduction_edge_eV": {"(+1/−1)": {"r²SCAN": -0.25, "HSE06": -0.42, "DD-PBE0": -0.83, "HISS": -0.76, "HSE06, relaxed": -0.46}, "(+1/0)": {"r²SCAN": -0.82, "HSE06": -0.93, "DD-PBE0": -1.38, "HISS": -1.47, "HSE06, relaxed": -0.97}, "(0/−1)": {"r²SCAN": 0.32, "HSE06": 0.1, "DD-PBE0": -0.27, "HISS": -0.04, "HSE06, relaxed": 0.05}}, "those_levels_over_the_valence_edge_eV": {"(+1/−1)": {"r²SCAN": 1.08, "HSE06": 2.03, "DD-PBE0": 2.6, "HISS": 2.61, "HSE06, relaxed": 2.05}, "(+1/0)": {"r²SCAN": 0.51, "HSE06": 1.51, "DD-PBE0": 2.04, "HISS": 1.89, "HSE06, relaxed": 1.54}, "(0/−1)": {"r²SCAN": 1.65, "HSE06": 2.54, "DD-PBE0": 3.15, "HISS": 3.32, "HSE06, relaxed": 2.56}}, "correlation_energy_U,_the_second_electron's_level_less_the_first's_eV": {"r²SCAN": 1.14, "HSE06": 1.03, "DD-PBE0": 1.11, "HISS": 1.43, "HSE06, relaxed": 1.02}, "stablest_of_these_charges_at_the_conduction_edge,_before_any_hop": {"r²SCAN": "0", "HSE06": "0", "DD-PBE0": "−1", "HISS": "−1", "HSE06, relaxed": "0"}, "those_methods_agree_on_it": false, "formation_energy_of_this_site's_bare_vacancy,_before_any_settling_elsewhere,_by_charge_eV": {"+2": {"r²SCAN": 2.77, "HSE06": 3.02, "DD-PBE0": 3.89, "HISS": 4.01, "HSE06, relaxed": 3.11}, "0": {"r²SCAN": 3.42, "HSE06": 3.22, "DD-PBE0": 3.29, "HISS": 3.64, "HSE06, relaxed": 3.22}}, "energy_of_filling_it_from_½N₂,_with_electrons_at_the_conduction_edge_eV": {"from charge 0 to −1": {"r²SCAN": 1.48, "HSE06": 1.52, "DD-PBE0": 1.09, "HISS": 1.04, "HSE06, relaxed": 1.47}, "from charge +2 to −1": {"r²SCAN": 2.13, "HSE06": 1.72, "DD-PBE0": 0.49, "HISS": 0.67, "HSE06, relaxed": 1.58}}, "notes": ["At charge +1, the film doesn't go back once the defect is undone, but in r²SCAN stays 0.34 eV over where it began."], "note_on_the_runs": "A run of rough relaxations has up to four, with the time of all and the steps of the longest.", "run_times": ["rough r²SCAN relaxations of a search, in our DFT code, 38 runs (168 atoms): 64 to 2,786 s each on 4 vCPUs (AMD EPYC, Intel Xeon).", "relaxations with a learned potential, and not DFT, 2 runs (168 atoms): 8 s each on one shared H100.", "r²SCAN relaxation and single point, in our DFT code, 5 runs (168 atoms): 172 to 586 s each on 8 vCPUs (AMD EPYC, Intel Xeon).", "single points in HSE06, DD-PBE0, HISS, with the search for lower states, in our DFT code, 3 runs (168 atoms): 43 to 97 s each on one H100.", "HSE06 relaxation and single point, in our DFT code, 3 runs (168 atoms): 23 to 60 s each on one H100.", "r²SCAN force constants by finite differences, in our DFT code, 3 runs (168 atoms): 170 to 1,333 s each on 8 vCPUs (AMD EPYC, Intel Xeon).", "the molecule N₂ in each method, with its modes, in our DFT code (2 atoms): 132 s on 8 vCPUs (AMD EPYC).", "the molecule O₂ in each method, in our DFT code (2 atoms): 69 s on one H200.", "rough r²SCAN relaxations of a search, in our DFT code (168 atoms): 38 s on 8 vCPUs (AMD EPYC).", "single points in HSE06, DD-PBE0, HISS, with the search for lower states, in our DFT code (168 atoms): 51 s on one H200.", "HSE06 relaxation and single point, in our DFT code (168 atoms): 21 s on one H200.", "single points in r²SCAN, HSE06, DD-PBE0, HISS, with the search for lower states, in our DFT code (168 atoms): 133 s on one H200.", "single points in HSE06, with the search for lower states, in our DFT code (168 atoms): 43 s on one H200."]}